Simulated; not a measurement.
{"formula": "LiCoAlF6", "space_group": "P4_2nm", "property": "refractive index and optical absorption", "method": {"name": "r²SCAN+U by independent particles, moved to HSE06's gap, without excitons, local fields, phonons or spin–orbit coupling", "program": "dft", "known_error": "We have no test on magnets, and in our tests on 54 other crystals with direct gaps over 1.2 eV, it missed the refractive index measured below the gap by 3% on average."}, "notes": ["In a magnet one shift for all transitions is crude, and those within an ion's own shell, which colour many such crystals, are missing.", "The onsets share the error of HSE06's gap. In our tests on 44 magnetic insulators of 3d metals, HSE06 missed the measured gap, mostly an edge of absorption, by 0.7 eV on average, and was usually too wide.", "The remaining notes are on the crystal's structure and ground state.", "In our tests on five chlorides and bromides, the gap in r²SCAN with a U was up to 1.5 eV too narrow. We have tested no fluoride, whose gap may be several eV too narrow.", "r²SCAN+U can choose the wrong magnetic order, or give one to a crystal that really has none."], "caution": "The crystal's structure or ground state is in some doubt; see the notes after the results.", "structure": {"cell": {"a": 4.562, "c": 8.894}, "sites": [["Li", "2a", 0, 0, 0], ["Co", "2a", 0, 0, 0.3288], ["Al", "2a", 0, 0, 0.6647], ["F", "4c", 0.1905, 0.1905, 0.5146], ["F", "4c", 0.1877, 0.1877, 0.8169], ["F", "4c", 0.2185, 0.2185, 0.1626]], "relaxed_in": "r²SCAN+U (U = 2.3 eV on Co)", "starting_structure": "a guess, made by putting other elements into a known structure and scaling its cell"}, "values": {"refractive_index_at_long_wavelengths": 1.44, "electronic_permittivity": 2.08, "refractive_index_at_589_nm": 1.45, "refractive_index_at_589_nm_by_polarisation": {"across c": 1.44, "along c": 1.46}, "birefringence_at_long_wavelengths": 0.018, "birefringence_at_589_nm": 0.018, "abbe_number": 100, "onset_of_direct_absorption_at_1_per_μm_eV": 7.32, "onset_above_band_gap_eV": 2.03, "onset_of_direct_absorption_at_10_per_μm_eV": 9.19, "direct_absorption_at_589_nm_per_μm": 0, "efficiency_of_an_ideal_solar_cell_0.5_μm_thick_by_direct_absorption_percent": 0.0}, "ground_state": {"method": "r²SCAN+U", "program": "dft", "energy_above_hull_meV_per_atom": 0, "magnetic_order": "antiferromagnetic", "kind_of_order_is_decided_in_this_method": false}, "notes_on_the_results": {"notes": ["Every transition is moved up by 1.18 eV, which makes the least direct gap 5.29 eV, as in HSE06. That is also its band gap.", "The transition across r²SCAN+U's least direct gap is forbidden or nearly so: its Kane energy 2|p|²/m is under 0.01 eV. No transition at that point up to 3.0 eV higher has a mean Kane energy of 1 eV.", "Direct absorption that is under 1 per μm, but can still matter in a thick piece, begins at the least direct gap of 5.29 eV.", "Some polarisation reaches 1 per μm at 7.31 eV, and at 7.45 eV all of them do, a spread of 0.14 eV. By axis, it is first reached at 7.31 eV across c and 7.45 eV along c.", "Up to 12 eV, the mean ε₂, smoothed by 0.1 eV, has peaks of 0.28 at 8.1 eV and 0.96 at 10.6 eV.", "The remaining notes are on the crystal's structure and ground state.", "The magnetic order is undecided, since the lowest states are too close to rank with confidence."]}, "run_times": {"this_property": ["HSE06 single point with band energies (36 atoms, 16 k-points, bands at 5 k-points, spin-polarised): 2.1 min on 16 vCPUs (Intel Xeon).", "r²SCAN+U single point with independent-particle optics (36 atoms, 96 k-points, 239 bands, k·p interpolation between the k-points, spin-polarised): 3.2 min on 16 vCPUs (Intel Xeon).", "r²SCAN+U single point with independent-particle optics (36 atoms, 96 k-points, 1 k-point for the optics, 76 empty bands, spin-polarised): 2.3 min on 16 vCPUs (Intel Xeon).", "Together these used 2.0 vCPU-hours."]}}